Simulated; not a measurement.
{"formula": "Sr2VMoO6", "space_group": "Fmm2", "property": "effective masses", "method": {"name": "r²SCAN+U without spin–orbit coupling or phonons, as the bare bands' conductivity masses, averaged over each edge's carriers at 300 K", "program": "Our DFT code and BoltzTraP2 26.3.1"}, "notes": ["A carrier's mass is the harmonic mean over directions.", "The distance to the next band is the least at one k-point, among the states within 0.1 eV of the edge.", "The moments are held in their order, which a real crystal may have lost at 300 K. Another order, even of nearly the same energy, can halve or double a heavy mass.", "These masses can depend strongly on the U, and with the same U two codes differed by a quarter in one of our tests. Real carriers in such a crystal may hop as small polarons, which are left out.", "The remaining notes are on the crystal's structure and ground state.", "In r²SCAN+U, our DFT code puts Mo₂O₃, of which our lists have no measured sample, 0.2 eV per Mo below a mixture of Mo and MoO₂, with the metal at its fitted energy. VASP, whose U acts on other orbitals, puts it 0.1 eV above. So the energy of a reaction in which trivalent Mo changes its valence is unsure by a few tenths of an eV per Mo, which can bear on the energy above the hull.", "The gap in r²SCAN+U may be too narrow, but a U on Mo or W can also open a gap in a crystal that is really a metal.", "r²SCAN+U can choose the wrong magnetic order, or give one to a crystal that really has none."], "caution": "Some of these results are doubtful; see the notes after them.", "structure": {"cell": {"a": 7.863, "b": 7.872, "c": 15.805}, "sites": [["Sr", "8b", 0.25, 0.25, 0], ["Sr", "8b", 0.25, 0.25, 0.2316], ["V", "4a", 0, 0, 0.1153], ["V", "4a", 0, 0, 0.6158], ["Mo", "4a", 0, 0, 0.3657], ["Mo", "4a", 0, 0, 0.8658], ["O", "4a", 0, 0, 0.2399], ["O", "4a", 0, 0, 0.4915], ["O", "4a", 0, 0, 0.7402], ["O", "4a", 0, 0, 0.9917], ["O", "8c", 0, 0.2487, 0.1156], ["O", "8c", 0, 0.249, 0.3659], ["O", "8d", 0.2388, 0, 0.6161], ["O", "8d", 0.2415, 0, 0.8655]], "relaxed_in": "r²SCAN+U (U = 1 eV on V and 2.7 eV on Mo)", "starting_structure": "a calculated one from the Materials Project"}, "values": {"electron_mass_mₑ": 1.1, "electron_masses_by_direction_mₑ": {"along b": 0.41, "along a": 3.5, "along c": 46}, "electron_density_of_states_mass_mₑ": 2.8, "effective_density_of_conduction_states_at_300_K_per_cm3": 1.2e+20, "distance_to_the_next_conduction_band_of_its_spin_eV": 0.02, "hole_mass_mₑ": 4.1, "hole_masses_by_direction_mₑ": {"along b": 2.1, "along a": 5.3, "along c": 16}, "hole_density_of_states_mass_mₑ": 8.6, "effective_density_of_valence_states_at_300_K_per_cm3": 6.3e+20, "distance_to_the_next_valence_band_of_its_spin_eV": 0.0}, "ground_state": {"method": "r²SCAN+U", "program": "our DFT code", "energy_above_hull_meV_per_atom": 16, "magnetic_order": "antiferromagnetic"}, "notes_on_the_results": {"notes": ["The magnetic cell is twice as large as the crystal's primitive cell. That folds the bands, so the next band can be the same one, brought from another wavevector.", "The remaining notes are on the crystal's structure and ground state.", "Another structure of this formula, one built by analogy with a form of Sr₂MnMoO₆, in space group I4/m, lies 8 meV per atom below the crystal.", "The lowest calculated mixture of competing phases rests on the fitted energy of Mo, with which that metal's compounds are usually off by 0.1 eV for each of its atoms, and seldom by over 0.3. Alloys and other metal-rich compounds of Mo are left out in r²SCAN+U, and one of them might lower the mixture."], "on_the_method": {"known_error": "We have no test on magnets or on bands as narrow as its holes', whose masses depend strongly on the functional and the U, and whose real carriers often hop as small polarons."}}, "run_times": {"this_property": ["Our DFT code, r²SCAN+U single point with band energies, 7 runs (40 atoms, 96 k-points, spin-polarised): from 40 s (bands at 1 k-point) to 8.6 min (bands at 320 k-points) on 16 vCPUs (AMD EPYC), summing to 30 min.", "BoltzTraP2, band interpolation and Boltzmann transport (40 atoms, 18 bands, 503 irreducible k-points): 14 s on 4 vCPUs (AMD EPYC).", "Together these used 8.0 vCPU-hours."]}}